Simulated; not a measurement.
{"formula": "ZrTiPt2Sn2", "space_group": "Pm", "property": "band gap", "method": {"name": "HSE06, without phonons or spin–orbit coupling, but for the values that name the coupling", "program": "dft", "known_error": "In our tests on nine compounds of Pd, Pt or Ir without moments, none an oxide, fluoride or chloride, HSE06 missed the measured gap by 0.3 eV on average, either way."}, "notes": ["The change that spin–orbit coupling makes to the gap is from HSE06 made self-consistent with it.", "HSE06's band edges weren't searched for again with the coupling, so its gap with that may really be narrower.", "Coordinates of k are in the reciprocal axes of the conventional cell."], "caution": "The crystal's structure or ground state is in some doubt; see the notes after the results.", "values": {"band_gap_eV": 1.29, "gap_type": "direct", "valence_top_at": "Γ", "conduction_bottom_at": "Γ", "least_direct_gap_eV": 1.29, "band_gap_with_spin_orbit_eV": 1.21, "gap_type_with_spin_orbit": "indirect, but nearly direct", "least_direct_gap_with_spin_orbit_eV": 1.22}, "structure": {"cell": {"a": 8.89, "b": 4.446, "c": 13.334, "beta": 109.46}, "sites": [["Zr", "1a", 0, 0, 0], ["Zr", "1a", 0.2504, 0, 0.4985], ["Zr", "1a", 0.5012, 0, 0], ["Zr", "1b", 0.1243, 0.5, 0.7481], ["Ti", "1a", 0.7479, 0, 0.4967], ["Ti", "1b", 0.3761, 0.5, 0.2499], ["Ti", "1b", 0.6243, 0.5, 0.7466], ["Ti", "1b", 0.8748, 0.5, 0.2501], ["Pt", "1a", 0.1865, 0, 0.8741], ["Pt", "1a", 0.4402, 0, 0.3715], ["Pt", "1a", 0.6869, 0, 0.8699], ["Pt", "1a", 0.9328, 0, 0.3727], ["Pt", "1b", 0.0639, 0.5, 0.1298], ["Pt", "1b", 0.3182, 0.5, 0.6244], ["Pt", "1b", 0.5666, 0.5, 0.1292], ["Pt", "1b", 0.8064, 0.5, 0.6199], ["Sn", "1a", 0.1257, 0, 0.2513], ["Sn", "1a", 0.3787, 0, 0.7488], ["Sn", "1a", 0.6263, 0, 0.2508], ["Sn", "1a", 0.8686, 0, 0.7438], ["Sn", "1b", 0.2522, 0.5, 0.0038], ["Sn", "1b", 0.5019, 0.5, 0.4954], ["Sn", "1b", 0.7503, 0.5, 0.9988], ["Sn", "1b", 0.9948, 0.5, 0.4965]], "relaxed_in": "r²SCAN", "starting_structure": "a calculated one from the Open Quantum Materials Database"}, "ground_state": {"method": "r²SCAN", "program": "dft", "energy_above_hull_meV_per_atom": 12, "band_gap_eV": 1.06, "band_gap_with_spin_orbit_eV": 0.93, "magnetic_order": "none"}, "notes_on_the_results": {"notes": ["The conduction bands are as low at the zone-boundary point k = (0, 0.5, 0.5), to within 0.01 eV.", "The remaining notes are on the crystal's structure and ground state.", "The ground state's band edges weren't searched for again with spin–orbit coupling, so its gap with that may be too wide."]}, "run_times": {"this_property": ["HSE06 single point with band energies (24 atoms, 36 k-points, bands at 7 k-points): 83 s on 32 vCPUs (AMD EPYC).", "HSE06 single point with band energies (24 atoms, 8 k-points, bands at 1 k-point): 29 s on 16 vCPUs (AMD EPYC).", "HSE06+SOC single point with band energies (24 atoms, 8 k-points, bands at 1 k-point): 3.5 min on 32 vCPUs (AMD EPYC).", "Together these used 2.7 vCPU-hours."]}}